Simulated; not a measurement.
{"formula": "Rb2NpNbO6", "space_group": "Fm-3m", "property": "relaxed structure and formation energy", "method": {"name": "r²SCAN", "program": "dft", "known_error": "On compounds of Pa to Cm in our tests, with or without rVV10, it missed over 50 measured formation enthalpies by 0.07 to 0.08 eV per atom and 147 volumes by 2.2% on average."}, "notes": ["A learned potential took the relaxation's first steps, and DFT finished it. No distortion of lower symmetry was looked for, except any that an order of spins or orbitals brings, so the crystal may be unstable against one.", "The values with spin–orbit coupling rest on a further run, with no atom moved and the spins started along c. All the others leave it out. With Pa to Cm we haven't tested the coupling's effect on the formation energy against measurement, and it can differ much between functionals and between programs.", "The hull is built from a list of measured and predicted phases of these elements, in the same method. Most of those were relaxed by a learned potential and then loosely by DFT, which in a few left the potential's cell as it was.", "In our tests the cohesive energies of 22 transition metals missed by 0.4 eV per atom on average, and a compound carries its elements' errors in proportion.", "In our tests the cohesive energies of Th to Cm missed by up to 1 eV per atom.", "The formation energy is relative to bcc Rb, α-Np, bcc Nb and O₂ molecules.", "Our list of phases has no other structure of this formula, so none was compared.", "A partly filled 5f shell has several states in r²SCAN, and a calculation can end in one that is up to 0.1 eV per atom above the lowest, with another gap and another ranking of the magnetic orders.", "The moments on neptunium are the spins alone, without the orbital moment, which opposes the spin and is usually as large or larger. The real moments on neptunium, and their order, may be quite different, or they may vanish.", "Neptunium has no stable isotope, so this crystal is radioactive.", "Its gap is called direct or indirect in the zone of the magnetic cell, which is twice as large as the crystal's primitive cell and folds its bands. r²SCAN puts the filled 5f levels of neptunium too high and the empty ones too low, so the real gap may be much wider than r²SCAN's, as it was by 1.5 to 2 eV in our tests of three dioxides.", "With spin–orbit coupling a gap in r²SCAN is usually too narrow, so it needn't be nearer the real one than the gap without.", "r²SCAN can choose the wrong magnetic order, or give one to a crystal that really has none."], "caution": "Some of these results are doubtful; see the notes after them.", "structure": {"cell": {"a": 8.35}, "sites": [["Rb", "8c", 0.25, 0.25, 0.25], ["Np", "4a", 0, 0, 0], ["Nb", "4b", 0.5, 0.5, 0.5], ["O", "24e", 0.2592, 0, 0]], "relaxed_in": "r²SCAN", "before_relaxation": {"source": "a calculated one from the Alexandria database", "space_group": "Fm-3m", "cell": {"a": 8.426}, "sites": [["Rb", "8c", 0.25, 0.25, 0.25], ["Np", "4a", 0, 0, 0], ["Nb", "4b", 0.5, 0.5, 0.5], ["O", "24e", 0.2569, 0, 0]]}}, "values": {"formation_energy_eV_per_atom": -2.811, "energy_above_hull_meV_per_atom": 54, "cohesive_energy_eV_per_atom": 5.74, "band_gap_eV": 0.76, "gap_is_direct": true, "least_direct_gap_eV": 0.76, "density_g_per_cm3": 6.81, "volume_Å3_per_atom": 14.55, "magnetic_order": "antiferromagnetic", "kind_of_order_is_decided_in_this_method": true, "net_moment_μB_per_formula_unit": 0.0, "formation_energy_with_spin_orbit_eV_per_atom": -2.826, "band_gap_with_spin_orbit_eV": 0.55, "dimensions_of_bonding": 3, "is_polar": false, "nearest_neighbours_Å": {"Nb–O": 2.01, "Np–O": 2.16, "Rb–O": 2.95}, "neighbours": {"Rb": "12 O at 2.95 Å [RbO₁₂ cuboctahedron]", "Np": "6 O at 2.16 Å [NpO₆ octahedron]", "Nb": "6 O at 2.01 Å [NbO₆ octahedron]", "O": "1 Nb at 2.01 Å, 1 Np at 2.16 Å and 4 Rb at 2.95 Å"}, "shortest_distances_of_other_pairs_Å": {"Rb–Np": 3.62, "Rb–Nb": 3.62}, "lowest_mixture_of_other_formulas": [{"formula": "RbNbO3", "space_group": "P-1", "share_of_atoms": 0.5, "formation_energy_eV_per_atom": -2.728, "structure_is_from": "the Materials Project"}, {"formula": "Rb2NpO4", "space_group": "I4/mmm", "share_of_atoms": 0.35, "formation_energy_eV_per_atom": -2.708, "structure_is_from": "the Materials Project"}, {"formula": "NpO2", "space_group": "Fm-3m", "share_of_atoms": 0.15, "formation_energy_eV_per_atom": -3.689, "structure_is_from": "the Materials Project"}], "energy_above_that_mixture_meV_per_atom": 54}, "notes_on_the_results": {"notes": ["Through its 6 O, Np shares corners with 6 Nb. Through its 6 O, Nb shares corners with 6 Np. That count leaves out Rb.", "In its magnetic order, a distortion strains the crystal by up to 0.4%, which is averaged out in the structure that is given.", "Spin–orbit coupling changes the gap by at most a third, and on average narrows the direct gaps by under a third of the least one, so the bands are taken not to be inverted by it."]}, "run_times": {"relaxation_and_ground_state": ["The learned potential PET-OMat, first guess at the structure, which DFT may not use (10 atoms): 9 s on 4 vCPUs (Intel Xeon).", "r²SCAN single point, 14 runs: from 6 s (10 atoms, 5×5×5 k-mesh, light settings) to 65 s (20 atoms, 64 k-points, spin-polarised, light settings) on 4 vCPUs (Intel Xeon), summing to 5.5 min.", "r²SCAN single point, 4 runs (20 atoms, spin-polarised): from 15 s (64 k-points, light settings) to 38 s (196 k-points) on 16 vCPUs (Intel Xeon), summing to 95 s.", "r²SCAN relaxation, 4 runs (spin-polarised): from 13 s (10 atoms, 7×7×7 k-mesh, 5 steps) to 91 s (20 atoms, 196 k-points, 5 steps) on 16 vCPUs (Intel Xeon), summing to 3.2 min.", "r²SCAN single point with band energies, 2 runs (20 atoms, 196 k-points, spin-polarised): 29 s (bands at 13 k-points) and 34 s (bands at 68 k-points) on 16 vCPUs (Intel Xeon).", "r²SCAN single point with band energies (20 atoms, 49 k-points, bands at 8 k-points, spin-polarised): 1.7 min on 4 vCPUs (Intel Xeon).", "r²SCAN+SOC single point with band energies, 2 runs (20 atoms, 49 k-points): 7.0 min (bands at 8 k-points) and 8.9 min (with a search for the band edges over many further k-points) on 16 vCPUs (Intel Xeon).", "Together these used 6.3 vCPU-hours."]}}